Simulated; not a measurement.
{"formula": "C19H16N2O2S", "space_group": "P-1", "property": "electric field gradients and quadrupole couplings", "method": {"name": "r²SCAN+rVV10", "program": "dft", "known_error": "In our tests on 74 crystals, 83 quadrupole couplings of various elements lay typically 10% from the measured ones, and within 25% four times in five, though small ones can be far off."}, "notes": ["The gradients are for atoms at rest. Vzz is the tensor's principal value of largest size. A coupling is the size of eQVzz/h, for the isotope's tabulated quadrupole moment Q (Stone, IAEA, INDC(NDS)-0833, 2021). A site's number counts its element's sites in the structure's order.", "Our tests had no ²H, and no ¹⁴N in a molecule. Where water or a CH₃, NH₃ or NH₄ group turns, a measured coupling is an average, and can be far smaller.", "The remaining notes are on the crystal's structure and ground state.", "In a crystal of molecules, the gap in r²SCAN+rVV10 was typically 35 to 45% narrower than by G₀W₀ in our tests."], "caution": "Some of these results are doubtful; see the notes after them.", "values": {"sites": {"C1": {"Vzz_1e21_V_per_m2": 2.08, "asymmetry": 0.34}, "C2": {"Vzz_1e21_V_per_m2": 3.35, "asymmetry": 0.23}, "C3": {"Vzz_1e21_V_per_m2": 1.93, "asymmetry": 0.28}, "C4": {"Vzz_1e21_V_per_m2": 3.02, "asymmetry": 0.13}, "C5": {"Vzz_1e21_V_per_m2": -3.63, "asymmetry": 0.06}, "C6": {"Vzz_1e21_V_per_m2": -1.66, "asymmetry": 0.81}, "C7": {"Vzz_1e21_V_per_m2": -2.47, "asymmetry": 0.75}, "C8": {"Vzz_1e21_V_per_m2": 4.62, "asymmetry": 0.11}, "C9": {"Vzz_1e21_V_per_m2": 2.7, "asymmetry": 0.14}, "C10": {"Vzz_1e21_V_per_m2": 2.99, "asymmetry": 0.12}, "C11": {"Vzz_1e21_V_per_m2": -1.18, "asymmetry": 0.51}, "C12": {"Vzz_1e21_V_per_m2": 2.59, "asymmetry": 0.45}, "C13": {"Vzz_1e21_V_per_m2": 3.42, "asymmetry": 0.9}, "C14": {"Vzz_1e21_V_per_m2": 2.08, "asymmetry": 0.65}, "C15": {"Vzz_1e21_V_per_m2": 1.44, "asymmetry": 0.2}, "C16": {"Vzz_1e21_V_per_m2": 2.66, "asymmetry": 0.25}, "C17": {"Vzz_1e21_V_per_m2": 2.54, "asymmetry": 0.22}, "C18": {"Vzz_1e21_V_per_m2": 2.76, "asymmetry": 0.48}, "C19": {"Vzz_1e21_V_per_m2": 2.98, "asymmetry": 0.15}, "H1": {"Vzz_1e21_V_per_m2": 2.86, "asymmetry": 0.08, "isotope": "2H", "quadrupole_coupling_size_MHz": 0.198, "highest_NQR_line_MHz": 0.152}, "H2": {"Vzz_1e21_V_per_m2": 2.85, "asymmetry": 0.09, "isotope": "2H", "quadrupole_coupling_size_MHz": 0.197, "highest_NQR_line_MHz": 0.152}, "H3": {"Vzz_1e21_V_per_m2": 2.72, "asymmetry": 0.08, "isotope": "2H", "quadrupole_coupling_size_MHz": 0.188, "highest_NQR_line_MHz": 0.145}, "H4": {"Vzz_1e21_V_per_m2": 2.92, "asymmetry": 0.09, "isotope": "2H", "quadrupole_coupling_size_MHz": 0.202, "highest_NQR_line_MHz": 0.156}, "H5": {"Vzz_1e21_V_per_m2": 2.85, "asymmetry": 0.05, "isotope": "2H", "quadrupole_coupling_size_MHz": 0.197, "highest_NQR_line_MHz": 0.15}, "H6": {"Vzz_1e21_V_per_m2": 2.91, "asymmetry": 0.05, "isotope": "2H", "quadrupole_coupling_size_MHz": 0.201, "highest_NQR_line_MHz": 0.153}, "H7": {"Vzz_1e21_V_per_m2": 2.92, "asymmetry": 0.05, "isotope": "2H", "quadrupole_coupling_size_MHz": 0.202, "highest_NQR_line_MHz": 0.154}, "H8": {"Vzz_1e21_V_per_m2": 2.77, "asymmetry": 0.05, "isotope": "2H", "quadrupole_coupling_size_MHz": 0.191, "highest_NQR_line_MHz": 0.146}, "H9": {"Vzz_1e21_V_per_m2": 2.81, "asymmetry": 0.08, "isotope": "2H", "quadrupole_coupling_size_MHz": 0.194, "highest_NQR_line_MHz": 0.149}, "H10": {"Vzz_1e21_V_per_m2": 2.72, "asymmetry": 0.07, "isotope": "2H", "quadrupole_coupling_size_MHz": 0.188, "highest_NQR_line_MHz": 0.145}, "H11": {"Vzz_1e21_V_per_m2": 2.79, "asymmetry": 0.03, "isotope": "2H", "quadrupole_coupling_size_MHz": 0.193, "highest_NQR_line_MHz": 0.146}, "H12": {"Vzz_1e21_V_per_m2": 2.92, "asymmetry": 0.07, "isotope": "2H", "quadrupole_coupling_size_MHz": 0.202, "highest_NQR_line_MHz": 0.155}, "H13": {"Vzz_1e21_V_per_m2": 2.57, "asymmetry": 0.03, "isotope": "2H", "quadrupole_coupling_size_MHz": 0.178, "highest_NQR_line_MHz": 0.135}, "H14": {"Vzz_1e21_V_per_m2": 2.79, "asymmetry": 0.03, "isotope": "2H", "quadrupole_coupling_size_MHz": 0.193, "highest_NQR_line_MHz": 0.146}, "H15": {"Vzz_1e21_V_per_m2": 2.9, "asymmetry": 0.09, "isotope": "2H", "quadrupole_coupling_size_MHz": 0.2, "highest_NQR_line_MHz": 0.155}, "H16": {"Vzz_1e21_V_per_m2": 2.91, "asymmetry": 0.07, "isotope": "2H", "quadrupole_coupling_size_MHz": 0.201, "highest_NQR_line_MHz": 0.154}, "O1": {"Vzz_1e21_V_per_m2": 17.0, "asymmetry": 0.68, "isotope": "17O", "quadrupole_coupling_size_MHz": 10.5, "highest_NQR_line_MHz": 2.94}, "O2": {"Vzz_1e21_V_per_m2": -15.5, "asymmetry": 0.08, "isotope": "17O", "quadrupole_coupling_size_MHz": 9.59, "highest_NQR_line_MHz": 2.87}, "N1": {"Vzz_1e21_V_per_m2": -8.22, "asymmetry": 0.06, "Vzz_axis": "at 52° to its shortest bond (to C)", "isotope": "14N", "quadrupole_coupling_size_MHz": 4.06, "highest_NQR_line_MHz": 3.11}, "N2": {"Vzz_1e21_V_per_m2": -5.59, "asymmetry": 0.15, "Vzz_axis": "at 89° to its shortest bond (to C)", "isotope": "14N", "quadrupole_coupling_size_MHz": 2.76, "highest_NQR_line_MHz": 2.17}, "S": {"Vzz_1e21_V_per_m2": -24.5, "asymmetry": 0.7, "isotope": "33S", "quadrupole_coupling_size_MHz": 41.1, "highest_NQR_line_MHz": 22.2}}}, "structure": {"cell": {"a": 7.32, "b": 10.321, "c": 12.069, "alpha": 110.39, "beta": 96.89, "gamma": 112.24}, "sites": [["C", "2i", 0.0149, 0.3681, 0.3073], ["C", "2i", 0.0231, 0.9264, 0.7451], ["C", "2i", 0.0523, 0.1452, 0.1807], ["C", "2i", 0.062, 0.705, 0.6202], ["C", "2i", 0.0713, 0.293, 0.2063], ["C", "2i", 0.0829, 0.8545, 0.6453], ["C", "2i", 0.1602, 0.923, 0.5634], ["C", "2i", 0.1978, 0.297, 0.0345], ["C", "2i", 0.199, 0.7347, 0.2009], ["C", "2i", 0.2314, 0.6872, 0.0856], ["C", "2i", 0.2555, 0.944, 0.4025], ["C", "2i", 0.2854, 0.8927, 0.2809], ["C", "2i", 0.3161, 0.2245, 0.6914], ["C", "2i", 0.3176, 0.0928, 0.4884], ["C", "2i", 0.358, 0.4779, 0.6911], ["C", "2i", 0.3489, 0.7953, 0.0469], ["C", "2i", 0.4044, 0.0003, 0.241], ["C", "2i", 0.4401, 0.3585, 0.6633], ["C", "2i", 0.4366, 0.9522, 0.1258], ["H", "2i", 0.0319, 0.4836, 0.3269], ["H", "2i", 0.0348, 0.04, 0.7656], ["H", "2i", 0.0607, 0.1974, 0.9639], ["H", "2i", 0.0987, 0.0858, 0.1048], ["H", "2i", 0.1101, 0.6484, 0.5438], ["H", "2i", 0.1059, 0.6501, 0.2302], ["H", "2i", 0.1638, 0.5648, 0.025], ["H", "2i", 0.2055, 0.429, 0.6276], ["H", "2i", 0.2641, 0.3814, -0.0015], ["H", "2i", 0.3114, 0.2598, 0.0598], ["H", "2i", 0.3466, 0.5113, 0.7855], ["H", "2i", 0.3716, 0.7569, 0.9561], ["H", "2i", 0.4027, 0.5889, 0.2767], ["H", "2i", 0.4623, 0.5806, 0.6833], ["H", "2i", 0.4769, 0.1232, 0.3012], ["H", "2i", 0.4656, 0.9617, 0.9006], ["O", "2i", 0.1438, 0.3723, 0.1396], ["O", "2i", 0.2794, 0.2437, 0.7889], ["N", "2i", 0.158, 0.8424, 0.4513], ["N", "2i", 0.257, 0.0821, 0.591], ["S", "2i", 0.4463, 0.28, 0.5038]], "relaxed_in": "r²SCAN+rVV10", "starting_structure": "a measured one from the Crystallography Open Database"}, "ground_state": {"method": "r²SCAN+rVV10", "program": "dft", "energy_above_hull_meV_per_atom": 213, "magnetic_order": "none"}, "notes_on_the_results": {"notes": ["By Löwdin's projections, N1's p orbital along the axis of Vzz holds 1.58 electrons, and the two across it 1.16 each on average; N2's p orbital along the axis of Vzz holds 1.49 electrons, and the two across it 1.20 each on average. These counts move charge from anions to cations, so they compare only between sites with like neighbours, and to about 0.03 electron. In our tests such counts followed large changes of a gradient, but not always those of about 10%.", "Where the asymmetry is near 1, Vzz's sign and axis say little.", "The remaining notes are on the crystal's structure and ground state.", "Its volume ends 8% smaller than in the measured structure from which it began. The calculation leaves out thermal and zero-point expansion."]}, "run_times": {"this_property": ["r²SCAN+rVV10 single point with electric field gradients (80 atoms, 60 k-points): 32 s on 16 vCPUs (AMD EPYC).", "r²SCAN+rVV10 single point (80 atoms, 60 k-points): 52 s on 16 vCPUs (AMD EPYC).", "Together these used 22 vCPU-minutes."]}}